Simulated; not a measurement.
{"formula": "La5Si2Bi", "space_group": "I4/mcm", "property": "relaxed structure and formation energy", "method": {"name": "r²SCAN", "program": "our DFT code", "known_error": "On alloys and other crystals with few anions or none in our tests, it missed measured formation enthalpies by 0.05 eV per atom and volumes by 1.5% on average. Its competing phases and elements may have used any of our builds. Put on one zero, their energies agreed within 0.13 meV per atom in nine of ten, but about one magnetic run in fifty ended in another state."}, "notes": ["DFT took every step of the relaxation. No distortion of lower symmetry was looked for, except any that an order of spins or orbitals brings, so the crystal may be unstable against one.", "The values with spin–orbit coupling rest on a further run, with no atom moved and the spins started along c. All the others leave it out. In our tests on six compounds, our DFT code and VASP differed by 0.01 eV per atom on average in the coupling's effect on the formation energy.", "The hull is built from a list of measured and predicted phases of these elements, in the same method. Most of those were relaxed by a learned potential and then loosely by DFT, which in a few left the potential's cell as it was.", "Without spin–orbit coupling, which lowers free atoms of Tl, Pb, Bi and Po, the cohesive energy is too high.", "The states at the Fermi level are averaged over about 0.1 eV.", "A label such as La1 counts that element's sites, in the structure's order.", "The formation energy is relative to double hcp La, diamond Si and rhombohedral Bi.", "r²SCAN can give a metal moments that are too large, or that the real one lacks, and can choose the wrong order."], "caution": "Some of these results are doubtful; see the notes after them.", "structure": {"cell": {"a": 8.139, "c": 14.941}, "sites": [["La", "4c", 0, 0, 0], ["La", "16l", 0.1723, 0.6723, 0.1362], ["Si", "8h", 0.3854, 0.8854, 0], ["Bi", "4a", 0, 0, 0.25]], "relaxed_in": "r²SCAN", "before_relaxation": {"source": "a calculated one from the Alexandria database", "space_group": "I4/mcm", "cell": {"a": 8.121, "c": 14.835}, "sites": [["La", "4c", 0, 0, 0], ["La", "16l", 0.1701, 0.6701, 0.137], ["Si", "8h", 0.3803, 0.8803, 0], ["Bi", "4a", 0, 0, 0.25]]}}, "values": {"formation_energy_eV_per_atom": -0.79, "energy_above_hull_meV_per_atom": 16, "cohesive_energy_eV_per_atom": 4.7, "band_gap_eV": 0.0, "states_at_fermi_level_per_eV_per_atom": 0.67, "unenhanced_sommerfeld_coefficient_mJ_per_K2_per_mol_of_atoms": 1.57, "density_g_per_cm3": 6.44, "volume_Å3_per_atom": 30.93, "magnetic_order": "ferromagnetic", "kind_of_order_is_decided_in_this_method": true, "net_moment_μB_per_formula_unit": 2.11, "formation_energy_with_spin_orbit_eV_per_atom": -0.776, "band_gap_with_spin_orbit_eV": 0.0, "states_at_fermi_level_with_spin_orbit_per_eV_per_atom": 0.95, "dimensions_of_bonding": 3, "is_polar": false, "nearest_neighbours_Å": {"Si–Si": 2.64, "La–Si": 3.13, "La–Bi": 3.46}, "neighbours": {"La1": "4 Si at 3.27 Å, 8 La at 3.64 Å and 2 Bi at 3.74 Å", "La2": "3 Si (2 at 3.13 and 1 at 3.19 Å), 2 Bi at 3.46 Å and 5 La at 3.64 to 4.07 Å", "Si": "1 Si at 2.64 Å and 8 La (4 at 3.13, 2 at 3.19 and 2 at 3.27 Å)", "Bi": "10 La (8 at 3.46 and 2 at 3.74 Å)"}, "lowest_mixture_of_other_formulas": [{"formula": "La5Si3", "space_group": "I4/mcm", "share_of_atoms": 0.5, "formation_energy_eV_per_atom": -0.676, "structure_is_from": "the Materials Project"}, {"formula": "La5SiBi2", "space_group": "Pnma", "share_of_atoms": 0.5, "formation_energy_eV_per_atom": -0.937, "structure_is_by_analogy": true}], "energy_above_that_mixture_meV_per_atom": 16, "lower_form_from_a_second_start": {"space_group": "I4/mcm", "cell": {"a": 8.334, "c": 14.492}, "sites": [["La", "4c", 0, 0, 0], ["La", "16l", 0.155, 0.655, 0.1373], ["Si", "8h", 0.3507, 0.8507, 0], ["Bi", "4a", 0, 0, 0.25]]}}, "notes_on_the_results": {"notes": ["Started from a learned potential's guess instead, DFT relaxes the crystal into another form, with space group I4/mcm and 31.46 Å³ per atom, which is 10 meV per atom lower. That form is ferromagnetic, with moments of up to 0.28 μB within atomic spheres.", "Neighbours in that form: La1 has 4 Si at 3.18 Å, 2 Bi at 3.62 Å and 8 La at 3.73 Å. La2 has 3 Si (1 at 3.05 and 2 at 3.22 Å), 2 Bi at 3.55 Å and 5 La at 3.65 to 3.98 Å. Si has 8 La (2 at 3.05, 2 at 3.18 and 4 at 3.22 Å). Bi has 10 La (8 at 3.55 and 2 at 3.62 Å). The shortest Si–Si distance is 3.52 Å.", "The other values and the later notes are of the crystal, and not of that form.", "Another structure of this formula, one from Alexandria in space group I4/mcm too but with its atoms arranged differently, lies 10 meV per atom below the crystal. That structure has a formation energy of −0.800 eV per atom and 31.5 Å³ per atom, and is listed with 16 atoms in its primitive cell. On its own mesh of k-points, that structure's gap is zero in r²SCAN (a full calculation may find another magnetic order).", "Spin–orbit coupling's change in the states at the Fermi level is so large that it may come from a sharp peak in the density of states, and is then unreliable."]}, "run_times": {"relaxation_and_ground_state": ["The learned potential PET-MAD, first guess at the structure, which DFT may not use (16 atoms): 12 s on 4 vCPUs (AMD EPYC).", "Our DFT code, r²SCAN single point, 5 runs (16 atoms, spin-polarised): from 22 s (3×3×3 k-mesh) to 2.1 min (200 k-points) on 4 vCPUs, summing to 5.0 min.", "Our DFT code, r²SCAN single point (32 atoms, 64 k-points, spin-polarised, light settings): 88 s on 16 vCPUs (AMD EPYC).", "Our DFT code, r²SCAN relaxation (16 atoms, 75 k-points, spin-polarised, 6 steps): 5 s on one H100 GPU.", "Our DFT code, r²SCAN relaxation (16 atoms, 75 k-points, spin-polarised, 5 steps): 42 s on 16 vCPUs (AMD EPYC).", "Our DFT code, r²SCAN relaxation (16 atoms, 32 k-points, spin-polarised, 5 steps): 1.7 min on 4 vCPUs (AMD EPYC 9R45).", "Our DFT code, r²SCAN single point, 2 runs (16 atoms, 5×5×5 k-mesh, light settings): 20 to 22 s each on 4 vCPUs (AMD EPYC).", "Our DFT code, r²SCAN single point, 25 runs (spin-polarised): from 16 s to 2.2 min (both of those: 16 atoms, 5×5×5 k-mesh, light settings) on 16 vCPUs (AMD EPYC), summing to 23 min.", "Our DFT code, r²SCAN relaxation, 3 runs (spin-polarised): from 58 s (32 atoms, 75 k-points, 6 steps) to 2.1 min (64 atoms, 32 k-points, 4 steps) on 16 vCPUs (AMD EPYC), summing to 4.4 min.", "Our DFT code, r²SCAN single point with band energies (16 atoms, 200 k-points, bands at 61 k-points, spin-polarised): 61 s on 16 vCPUs (AMD EPYC).", "Our DFT code, r²SCAN single point with density of states (16 atoms, 75 k-points, 600-point k-mesh for the density of states, spin-polarised): 2.7 min on 4 vCPUs (Intel Xeon Platinum 8488C).", "Our DFT code, r²SCAN+SOC single point with density of states (16 atoms, 75 k-points, 600-point k-mesh for the density of states): 32 s on one H100 GPU.", "Together these used 8.9 vCPU-hours and 36 s of an H100."]}}